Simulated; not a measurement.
{"formula": "MgAu4Zn2Ga", "space_group": "R-3m", "property": "Bader charges", "method": {"name": "r²SCAN, with Bader's analysis of the density", "program": "our DFT code", "known_error": "In our tests on over 100 crystals, our DFT code's and VASP's mean charges of an element differed by 0.01 e in the median, and by about 0.3 e at most, in perchlorates, where our DFT code's match a calculation with all the electrons."}, "notes": ["Sites are numbered by element in the order of the structure's list, and are given only where an element's atoms differ by 0.05 e or more.", "A Bader charge is not an oxidation state: in a salt it's usually smaller, and in an alloy it also counts how the atoms share the space.", "Our own script averages the atoms' charges, and gives any maximum of the density on a bond between two like atoms of a non-metal or metalloid to those atoms.", "Electrons between the atoms, as in an electride, count as an atom's unless the density has a maximum there.", "The values leave out spin–orbit coupling."], "values": {"mean_charges_e": {"Mg": 1.64, "Au": -0.85, "Zn": 0.55, "Ga": 0.67}, "charges_of_unlike_sites_e": {"Au1": -0.72, "Au2": -0.99}, "mean_basin_volumes_Å3": {"Mg": 5.4, "Au": 22.1, "Zn": 12.1, "Ga": 12.6}}, "structure": {"cell": {"a": 4.509, "c": 22.224}, "sites": [["Mg", "3a", 0, 0, 0], ["Au", "6c", 0, 0, 0.1265], ["Au", "6c", 0, 0, 0.3785], ["Zn", "6c", 0, 0, 0.2546], ["Ga", "3b", 0, 0, 0.5]], "relaxed_in": "r²SCAN", "starting_structure": "a calculated one from the Alexandria database"}, "ground_state": {"method": "r²SCAN", "program": "our DFT code", "energy_above_hull_meV_per_atom": 60, "magnetic_order": "none"}, "run_times": {"this_property": ["Our DFT code, r²SCAN single point with Bader charges (8 atoms, 864 k-points): 29 s on 4 vCPUs (AMD EPYC)."]}}